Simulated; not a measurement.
{"formula": "Ba8Bi4O17", "space_group": "Cm", "property": "relaxed structure and formation energy", "method": {"name": "r²SCAN", "program": "dft", "known_error": "On oxides and halides in our tests, it missed measured formation enthalpies by 0.07 eV per atom and volumes by 1% on average. Its competing phases and elements may have used any of our builds. Put on one zero, their energies agreed within 0.13 meV per atom in nine of ten, but about one magnetic run in fifty ended in another state."}, "notes": ["The values with spin–orbit coupling rest on a further run, with no atom moved. All the others leave it out. In our tests on four compounds of Pb, formation energies lay 0.12 eV per atom below measured enthalpies on average without the coupling, and 0.03 below with it.", "The hull is built from a list of measured and predicted phases of these elements, in the same method. Most of those were relaxed by a learned potential and then loosely by DFT, which in a few left the potential's cell as it was.", "Without spin–orbit coupling, which lowers free atoms of Tl, Pb, Bi and Po, the cohesive energy is too high.", "A label such as Ba1 counts that element's sites, in the structure's order.", "The formation energy is relative to bcc Ba, rhombohedral Bi and O₂ molecules.", "The gap in r²SCAN is typically 20 to 30% too narrow, by our tests."], "values": {"formation_energy_eV_per_atom": -2.181, "energy_above_hull_meV_per_atom": 10, "cohesive_energy_eV_per_atom": 4.72, "band_gap_eV": 1.31, "gap_is_direct": true, "least_direct_gap_eV": 1.31, "density_g_per_cm3": 7.01, "volume_Å3_per_atom": 18.04, "magnetic_order": "none", "formation_energy_with_spin_orbit_eV_per_atom": -2.119, "band_gap_with_spin_orbit_eV": 1.29, "least_direct_gap_with_spin_orbit_eV": 1.29, "dimensions_of_bonding": 3, "is_polar": true, "nearest_neighbours_Å": {"Bi–O": 2.05, "Ba–O": 2.47}, "neighbours": {"Ba1": "6 O at 2.49 to 2.81 Å", "Ba2": "7 O (5 at 2.47 to 2.71 and 2 at 3.32 Å) [distorted BaO₇ pentagonal bipyramid]", "Ba3": "9 O at 2.69 to 3.58 Å [1 more O at 3.71 Å]", "Ba4": "10 O at 2.68 to 3.39 Å [1 more O at 3.78 Å]", "Ba5": "10 O at 2.64 to 3.64 Å and 3 Bi (2 at 3.62 and 1 at 3.63 Å) [1 more O at 4.01 Å]", "Bi1 and Bi4": "6 O at 2.06 to 2.28 Å [BiO₆ octahedron, uneven bonds, angles 83 to 101°]", "Bi2": "5 O at 2.05 to 2.16 Å [BiO₅ trigonal bipyramid]", "Bi3": "6 O at 2.17 to 2.52 Å [BiO₆ octahedron, uneven bonds, angles 84 to 93°]", "O1 and O3": "1 Bi at 2.10 to 2.12 Å and 5 Ba (3 at 2.56 to 2.84 and 2 at 3.18 to 3.39 Å)", "O2": "1 Bi at 2.10 Å and 5 Ba (1 at 2.53, 2 at 2.94 and 2 at 3.20 Å)", "O4": "1 Bi at 2.11 Å and 5 Ba (1 at 2.71, 2 at 2.84 and 2 at 3.09 Å)", "O5": "1 Bi at 2.08 Å and 5 Ba (1 at 2.53, 2 at 2.93 and 2 at 3.64 Å)", "O6": "2 Bi at 2.16 and 2.31 Å (151° apart) and 2 Ba at 2.77 Å", "O7 and O9": "2 Bi (1 at 2.05 to 2.17 and 1 at 2.45 to 2.52 Å) (150 to 159° apart) and 4 Ba (2 at 2.81 to 2.96 and 2 at 3.33 to 3.58 Å)", "O8": "2 Bi at 2.17 and 2.28 Å (157° apart) and 4 Ba (2 at 2.84 and 2 at 3.21 Å)", "O10 and O11": "1 Bi at 2.07 to 2.10 Å and 3 Ba at 2.49 to 2.69 Å", "O12": "2 Bi at 2.14 and 2.26 Å (179° apart) and 4 Ba at 2.90 to 3.17 Å", "O13": "1 Bi at 2.06 Å and 5 Ba (3 at 2.47 to 2.83 and 2 at 3.45 to 3.58 Å)", "O14": "1 Bi at 2.06 Å and 4 Ba (3 at 2.74 to 2.82 and 1 at 3.32 Å)"}, "shortest_distances_of_other_pairs_Å": {"Ba–Ba": 3.76}, "lowest_mixture_of_other_formulas": [{"formula": "Ba4Bi2O9", "space_group": "P-1", "share_of_atoms": 0.517, "formation_energy_eV_per_atom": -2.152, "structure_is_by_analogy": true}, {"formula": "Ba2BiO4", "space_group": "P1", "share_of_atoms": 0.483, "formation_energy_eV_per_atom": -2.232, "structure_is_by_analogy": true}], "energy_above_that_mixture_meV_per_atom": 10}, "structure": {"cell": {"a": 19.806, "b": 8.801, "c": 6.284, "beta": 107.25}, "sites": [["Ba", "2a", 0, 0, 0], ["Ba", "2a", 0.3643, 0, 0.3025], ["Ba", "4b", 0.0205, 0.2381, 0.5123], ["Ba", "4b", 0.1906, 0.2364, 0.1719], ["Ba", "4b", 0.3287, 0.2563, 0.7841], ["Bi", "2a", 0.1789, 0, 0.654], ["Bi", "2a", 0.514, 0, 0.0137], ["Bi", "2a", 0.6747, 0, 0.6546], ["Bi", "2a", 0.8414, 0, 0.3322], ["O", "2a", 0.0905, 0, 0.7785], ["O", "2a", 0.1115, 0, 0.3263], ["O", "2a", 0.25, 0, 0.9777], ["O", "2a", 0.2663, 0, 0.5262], ["O", "2a", 0.459, 0, 0.6763], ["O", "2a", 0.5704, 0, 0.3655], ["O", "2a", 0.6081, 0, 0.94], ["O", "2a", 0.7398, 0, 0.4317], ["O", "2a", 0.7791, 0, 0.9841], ["O", "2a", 0.8899, 0, 0.6787], ["O", "2a", 0.9431, 0, 0.3055], ["O", "4b", 0.1758, 0.2428, 0.6555], ["O", "4b", 0.331, 0.2674, 0.3357], ["O", "4b", 0.4657, 0.1975, 0.0676]], "relaxed_in": "r²SCAN", "before_relaxation": {"source": "a calculated one from the Alexandria database", "space_group": "Cm", "cell": {"a": 20.179, "b": 8.933, "c": 6.376, "beta": 107.47}, "sites": [["Ba", "2a", 0, 0, 0], ["Ba", "2a", 0.361, 0, 0.3095], ["Ba", "4b", 0.0209, 0.2401, 0.5077], ["Ba", "4b", 0.1896, 0.2393, 0.1756], ["Ba", "4b", 0.327, 0.2605, 0.7868], ["Bi", "2a", 0.178, 0, 0.6589], ["Bi", "2a", 0.5142, 0, 0.0096], ["Bi", "2a", 0.6739, 0, 0.6598], ["Bi", "2a", 0.8407, 0, 0.3358], ["O", "2a", 0.0866, 0, 0.7691], ["O", "2a", 0.1134, 0, 0.3238], ["O", "2a", 0.2459, 0, 0.9892], ["O", "2a", 0.2685, 0, 0.5458], ["O", "2a", 0.4625, 0, 0.6675], ["O", "2a", 0.5716, 0, 0.3644], ["O", "2a", 0.6098, 0, 0.9394], ["O", "2a", 0.74, 0, 0.4395], ["O", "2a", 0.7765, 0, 0.9833], ["O", "2a", 0.8897, 0, 0.6829], ["O", "2a", 0.9414, 0, 0.302], ["O", "4b", 0.1745, 0.2445, 0.6601], ["O", "4b", 0.3287, 0.267, 0.3386], ["O", "4b", 0.4652, 0.1979, 0.063]]}}, "notes_on_the_results": {"notes": ["DFT reaches this structure both by itself and after a learned potential has taken the relaxation's first steps. No distortion of lower symmetry was looked for, except any that an order of spins or orbitals brings, so the crystal may be unstable against one.", "Through its 6 to 10 O, each Ba shares faces with 2 to 8 Ba and 0 to 4 Bi, edges with 0 to 4 Ba and 0 to 3 Bi, and corners with 2 to 10 Ba and 0 to 6 Bi. Through its 5 to 6 O, each Bi shares faces with 0 to 8 Ba, edges with 0 to 7 Ba, and corners with 0 to 5 Ba and 2 to 6 Bi (Bi–O–Bi 150 to 179°).", "Another structure of this formula, one from the Materials Project in space group P1, lies 2 meV per atom above the crystal, which counts as a tie, and has nearly the same volume.", "No moments survive from a start with parallel spins.", "The band gap is direct, at the zone-boundary point k = (0, 0, 0.5). Here k is in the reciprocal axes of the conventional cell."]}, "run_times": {"relaxation_and_ground_state": ["The learned potential PET-MAD, first guess at the structure, which DFT may not use (29 atoms): 16 s on 4 vCPUs (AMD EPYC).", "r²SCAN single point, 3 runs (29 atoms): from 16 s (24 k-points, spin-polarised) to 25 s (75 k-points) on 16 vCPUs (AMD EPYC), summing to 58 s.", "r²SCAN single point (29 atoms, 16 k-points): 12 s on 4 vCPUs (AMD EPYC).", "r²SCAN relaxation, 2 runs (29 atoms): 12 s (15 k-points, 7 steps) and 25 s (24 k-points, 8 steps) on 16 vCPUs (AMD EPYC).", "r²SCAN single point with band energies, 2 runs (29 atoms, 24 k-points): 12 s (bands at 5 k-points) and 40 s (bands at 62 k-points) on 16 vCPUs (AMD EPYC).", "r²SCAN+SOC single point with band energies (29 atoms, 16 k-points, bands at 9 k-points): 33 s on 16 vCPUs (AMD EPYC).", "Together these used 50 vCPU-minutes."]}}